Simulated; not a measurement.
{"material": "amorphous SnO₂", "nominal_atomic_percent": {"O": 66.67, "Sn": 33.33}, "how_its_cells_were_made": "The learned potential PET-MAD-S 1.6 cooled 6 melts of about 99 atoms (starting temperature 3300 to 3500 K) at 72 to 77 K/ps, with its pressure corrected to DFT's, to 45% of their starting temperature, and then to 300 K in a few ps. VASP, in r²SCAN+rVV10 without spin, then relaxed each glass's atoms and volume at 0 K. Springs kept the hot anions from pairing. So fast a quench leaves more disorder than a real glass has, and the composition may really crystallise or unmix.", "cell": "Number 3 of 6. One cell's values scatter about the glass's.", "atoms_in_the_cell": {"O": 66, "Sn": 33}, "structure": {"method": "A learned potential's quench, last relaxed in r²SCAN+rVV10 by our DFT code.", "cubic_cell_side_angstrom": 10.892, "positions_angstrom": {"O": [[8.34, 5.04, 2.78], [0.12, 4.85, 1.54], [2.69, 0.4, 8.75], [0.89, 10.26, 10.84], [6.09, 1.8, 0.68], [8.91, 5.12, 6.24], [3.74, 5.29, 10.83], [9.62, 8.71, 7.36], [5.93, 0.66, 9.26], [2.79, 7.76, 8.98], [10.25, 1.83, 3.31], [4.41, 9.32, 9.85], [3.24, 8.5, 4.97], [6.6, 4.18, 0.14], [2.03, 7.2, 0.64], [2.43, 5.86, 3.26], [4.05, 3.02, 5.52], [3.77, 10.88, 6.21], [9.91, 3.67, 8.55], [9.63, 2.53, 6.22], [9.19, 7.23, 4.93], [7.24, 9.27, 9.71], [7.08, 9.88, 7.17], [6.98, 4.4, 8.47], [1.9, 2.76, 7.82], [4.74, 8.39, 7.15], [6.74, 9.85, 1.39], [8.32, 8.17, 2.56], [1.62, 8.98, 7.23], [7.86, 2.06, 8.58], [0.47, 9.03, 4.83], [10.07, 7.87, 0.33], [9.08, 5.29, 10.76], [1.42, 4.52, 10.27], [1.42, 6.4, 5.63], [7.12, 1.71, 5.88], [1.49, 3.34, 5.07], [1.18, 1.43, 1.51], [7.44, 7.1, 0.67], [3.79, 0.31, 1.01], [6.8, 7.14, 6.18], [2.26, 0.87, 4.25], [4.64, 3.15, 8.45], [9.85, 0.29, 8.01], [5.43, 9.2, 3.88], [2.81, 5.22, 7.54], [0.84, 0.86, 6.45], [2.72, 3.42, 2.36], [7.55, 2.02, 3.3], [4.56, 7.89, 1.38], [5.56, 3.57, 2.71], [0.02, 7.48, 2.74], [9.24, 10.46, 5.07], [4.43, 5.81, 5.39], [6.85, 4.14, 5.3], [8.12, 6.95, 8.56], [4.77, 1.11, 3.43], [3.36, 2.56, 10.73], [8.86, 0.02, 10.65], [0.04, 6.26, 8.24], [5.63, 6.84, 9.36], [0.33, 1.87, 10.05], [6.17, 6.65, 3.66], [2.21, 9.2, 2.72], [9.17, 2.66, 0.8], [10.08, 10.03, 2.04]], "Sn": [[6.57, 8.16, 8.01], [10.85, 2.05, 7.9], [1.71, 6.92, 7.59], [4.32, 2.26, 1.7], [0.89, 8.75, 1.21], [6.17, 2.7, 9.56], [7.69, 5.85, 4.7], [1.72, 7.61, 4.01], [5.81, 2.56, 4.55], [10.44, 3.86, 10.48], [7.91, 0.04, 8.59], [5.49, 10.6, 0.03], [9.47, 6.81, 7.07], [2.2, 0.89, 10.6], [10.24, 0.88, 0.93], [3.03, 3.99, 9.16], [9.49, 6.29, 1.6], [1.27, 2.33, 3.32], [6.25, 8.06, 2.29], [8.85, 1.47, 4.71], [2.14, 5.24, 1.31], [2.68, 1.68, 6.23], [5.07, 7.63, 5.24], [10.84, 9.97, 6.59], [3.97, 7.32, 10.5], [3.66, 10.3, 4.04], [8.44, 9.04, 0.45], [2.8, 4.82, 5.37], [7.45, 3.34, 1.79], [7.26, 5.78, 9.94], [8.01, 3.47, 7.04], [9.64, 8.92, 3.83], [3.41, 9.64, 7.98]]}}, "density": {"method": "The volume that VASP's r²SCAN+rVV10 gave after the learned potential's quench.", "known_error": "It was 4% from the measured density (root mean square) in 45 oxide glasses and dense films.", "g_per_cm3": 6.39}, "thermal_conductivity": {"method": "Calculated by the harmonic theory of Allen and Feldman, in r²SCAN+rVV10 without spin, by our plane-wave PAW DFT code. That relaxed the cell's atoms again at its volume, to 0.003 eV/Å, and found its force constants by perturbation theory, at 500 eV and Γ. They were interpolated to 4×4×4 wavevectors, with the long-ranged forces of the Born charges. A mode's diffusivity sums its couplings to the others by the heat flux, and we gave that sum's delta function a Gaussian's standard deviation of 1.1 meV, which is four spacings of the lower half of the modes. The modes have Bose–Einstein statistics, and the structure is frozen at every temperature. Anharmonicity, the long free paths of sound waves, any electrons' heat and a film's interfaces are left out.", "known_error": "It usually reads low, and it failed its check on films. For about 55 bulk oxide glasses at room temperature, it gave a median 0.8 of the measured value, and 0.65 to 1.1 for eight in ten. About a quarter of those were measured as diffusivities, which we multiplied by our own heat capacities. For 19 oxide and nitride films the median was 0.8 too, but that range was 0.5 to 1.6, and it predicted the changes between one laboratory's films no better than assuming none. In–Zn and In–Ga–Zn oxides read 0.45 to 0.75, and no oxide of Hf or Zr could be checked. Other temperatures are nearly unchecked, and the cold values can be much lower still, as Si₃N₄'s was at 100 K.", "at_300_k_w_per_m_k": 0.756, "along_x_y_and_z_at_300_k_w_per_m_k": [0.736, 0.808, 0.725], "by_temperature_w_per_m_k": {"100 K": 0.407, "150 K": 0.544, "200 K": 0.641, "250 K": 0.709, "300 K": 0.756, "400 K": 0.815, "500 K": 0.847, "600 K": 0.866}}, "dielectric_response": {"method": "Perturbation theory in r²SCAN+rVV10 by our DFT code, on a shifted 2×2×2 mesh, with the ions' part from the harmonic modes at Γ. One soft mode can dominate that part in a cell.", "known_error": "These weren't themselves checked against measurements. In 356 oxide cells both constants were a median 2% above those of a method in VASP, whose static constant erred by about 25% against measured oxides. That one was 1.6 to 1.8 times too high for five of nine films with much La or Zr, and only 0.4 to 0.6 of the four highest measured constants, those of Nb₂O₅, SrTa₂O₆, LaLuO₃ and a bismuth borate.", "electronic_dielectric_constant": 4.18, "static_dielectric_constant": 14.5, "mean_born_charges_e": {"O": -2.06, "Sn": 4.11}}, "run_times": ["r²SCAN+rVV10 relaxation, perturbation theory with a field and Allen–Feldman sums in our DFT code (99 atoms): 752 s on 16 vCPUs (AMD EPYC)."]}